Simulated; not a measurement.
{"formula": "Mg3Cr2Si3O12", "space_group": "Ia-3d", "property": "band gap", "method": {"name": "HSE06, without phonons or spin–orbit coupling", "program": "dft", "known_error": "In our tests on 44 magnetic insulators of 3d metals, HSE06 missed the measured gap, mostly an edge of absorption, by 0.7 eV on average, and was usually too wide."}, "notes": ["Excitations within a partly filled d shell can absorb light far below this gap.", "The remaining notes are on the crystal's structure and ground state.", "r²SCAN+U can choose the wrong magnetic order, or give one to a crystal that really has none."], "caution": "The crystal's structure or ground state is in some doubt; see the notes after the results.", "values": {"band_gap_eV": 5.59, "gap_type": "direct", "valence_top_at": "H", "conduction_bottom_at": "H", "least_direct_gap_eV": 5.59, "sizes_of_the_largest_moments_within_atomic_spheres_μB": {"Cr": 2.45}}, "structure": {"cell": {"a": 11.609}, "sites": [["Mg", "24c", 0.125, 0, 0.25], ["Cr", "16a", 0, 0, 0], ["Si", "24d", 0.375, 0, 0.25], ["O", "96h", 0.0338, 0.0541, 0.657]], "relaxed_in": "r²SCAN+U (U = 1 eV on Cr)", "starting_structure": "a calculated one from the Materials Project"}, "ground_state": {"method": "r²SCAN+U", "program": "dft", "energy_above_hull_meV_per_atom": 49, "band_gap_eV": 4.0, "magnetic_order": "antiferromagnetic", "kind_of_order_is_decided_in_this_method": false}, "notes_on_the_results": {"notes": ["The conduction bands are as low at Γ, to within 0.01 eV.", "The remaining notes are on the crystal's structure and ground state.", "The magnetic order is undecided, since the lowest states are too close to rank with confidence.", "The gap depends on the order: in r²SCAN+U and on the same k-points, another state, with a net moment of 1.5 μB per formula unit, has a gap that is 0.15 eV narrower."]}, "run_times": {"this_property": ["HSE06 single point with band energies (80 atoms, 2×2×2 k-mesh, bands at 1 k-point, spin-polarised): 50 s on 32 vCPUs (AMD EPYC)."]}}